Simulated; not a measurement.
{"formula": "AgTaO3", "space_group": "Cmcm", "property": "phonon spectrum", "method": {"name": "harmonic phonons by finite displacements in r²SCAN", "program": "Our DFT code for the forces and phonopy 4.13 for the dynamical matrices, with our own scripts for the force constants, their interpolation and the sums", "known_error": "In our tests of r²SCAN, 11 of 136 crystals with a measured structure had an imaginary mode, and in 7 crystals whose lowest mode was at 20i to 73i cm⁻¹, VASP's lay within 9 cm⁻¹ of it. Those tests had phonopy's usual interpolation, and not this one, which hasn't been tested against measurement. It's least sure for the softest sound waves, which it can make too stiff or too soft, above all in layers, chains or molecules."}, "notes": ["The force constants are from frozen waves at 6 distinct wavevectors, on a superlattice that is at least 11 Å across.", "The LO–TO splitting is from Born charges and ε∞ found by perturbation theory in our DFT code with r²SCAN.", "The zone's boundary is listed only where a wave doubles the cell.", "A negative frequency is an imaginary one.", "Wavevectors q are in the reciprocal axes of the conventional cell.", "The values leave out spin–orbit coupling.", "The remaining notes are on the crystal's structure and ground state.", "r²SCAN puts Cu's and Ag's filled d levels too high, so such a compound's gap is typically 0.8 to 1.5 eV too narrow, and can close."], "caution": "Some of these results are doubtful; see the notes after them.", "values": {"has_imaginary_modes": true, "most_imaginary_frequency_cm-1": -37, "most_imaginary_at": "Γ", "highest_frequency_cm-1": 930, "optical_frequencies_at_gamma_cm-1": [-37, -30, 26, 29, 30, 37, 45, 67, 69, 70, 73, 79, 88, 90, 97, 102, 103, 109, 112, 124, 144, 156, 162, 194, 195, 208, 212, 218, 219, 228, 251, 254, 264, 281, 293, 305, 306, 307, 317, 336, 407, 414, 416, 418, 438, 479, 501, 502, 517, 522, 525, 578, 592, 609, 835, 888, 930], "frequencies_at_zone_boundary_cm-1": {"q = (1, 0, 0)": [-32, 24, 29, 30, 31, 32, 35, 60, 63, 70, 72, 74, 78, 79, 80, 81, 92, 101, 108, 133, 147, 154, 156, 156, 193, 198, 213, 216, 217, 218, 254, 261, 276, 280, 300, 306, 311, 317, 321, 324, 335, 338, 340, 341, 418, 422, 429, 438, 475, 481, 499, 505, 505, 506, 598, 608, 825, 834, 888, 894], "q = (0, 0, 1/2)": [19, 19, 25, 25, 68, 68, 70, 70, 75, 75, 79, 79, 88, 88, 90, 90, 121, 121, 132, 132, 144, 144, 154, 154, 160, 160, 175, 175, 207, 207, 241, 241, 251, 251, 253, 253, 264, 264, 276, 276, 380, 380, 390, 390, 406, 406, 428, 428, 508, 508, 514, 514, 553, 553, 599, 599, 808, 808, 909, 909], "q = (1, 0, 1/2)": [29, 29, 31, 31, 63, 63, 63, 63, 75, 75, 77, 77, 82, 82, 90, 90, 143, 143, 161, 161, 165, 165, 189, 189, 210, 210, 220, 220, 230, 230, 245, 245, 266, 266, 278, 278, 307, 307, 315, 315, 337, 337, 344, 344, 421, 421, 429, 429, 489, 489, 495, 495, 575, 575, 580, 580, 858, 858, 865, 865], "q = (1/2, 1/2, 0)": [29, 30, 61, 61, 64, 64, 72, 75, 79, 81, 82, 82, 85, 94, 136, 140, 142, 149, 150, 154, 156, 165, 173, 175, 175, 177, 187, 207, 225, 228, 231, 238, 249, 255, 270, 273, 274, 274, 297, 297, 358, 361, 373, 380, 411, 413, 423, 426, 507, 507, 549, 551, 567, 568, 576, 577, 832, 832, 888, 888], "q = (1/2, 1/2, 1/2)": [61, 61, 62, 62, 73, 73, 75, 75, 78, 78, 86, 86, 128, 128, 142, 142, 156, 156, 162, 162, 167, 167, 175, 175, 179, 179, 185, 185, 197, 197, 201, 201, 235, 235, 243, 243, 339, 339, 341, 341, 351, 351, 354, 354, 411, 411, 418, 418, 557, 557, 560, 560, 560, 560, 561, 561, 862, 862, 862, 862]}, "dispersion_cm-1": {"(ζ, 0, 0)": {"ζ = 0": [-37, -30, 0, 0, 0, 26, 29, 37, 45, 66, 67, 69, 73, 79, 88, 88, 90, 97, 102, 103, 112, 124, 144, 156, 162, 194, 194, 208, 212, 218, 219, 222, 248, 251, 264, 281, 293, 305, 306, 307, 315, 336, 394, 407, 414, 416, 418, 438, 479, 501, 502, 522, 525, 578, 592, 609, 760, 835, 888, 930], "ζ = 1/2*": [-23, 25, 37, 38, 43, 65, 65, 67, 73, 74, 75, 80, 83, 85, 86, 86, 96, 139, 142, 155, 157, 162, 166, 169, 185, 188, 202, 205, 224, 232, 232, 243, 258, 264, 279, 280, 284, 285, 298, 305, 320, 321, 391, 393, 408, 418, 427, 429, 498, 503, 518, 524, 552, 566, 572, 591, 804, 860, 862, 916], "ζ = 1": [-32, 24, 29, 30, 31, 32, 35, 60, 63, 70, 72, 74, 78, 79, 80, 81, 92, 101, 108, 133, 147, 154, 156, 156, 193, 198, 213, 216, 217, 218, 254, 261, 276, 280, 300, 306, 311, 317, 321, 324, 335, 338, 340, 341, 418, 422, 429, 438, 475, 481, 499, 505, 505, 506, 598, 608, 825, 834, 888, 894]}, "(0, ζ, 0)": {"ζ = 0": [-37, 0, 0, 0, 26, 29, 30, 37, 45, 67, 69, 69, 70, 79, 88, 90, 97, 99, 102, 103, 109, 112, 144, 156, 162, 194, 195, 208, 212, 217, 219, 228, 251, 254, 264, 277, 293, 305, 306, 307, 317, 332, 391, 407, 414, 416, 421, 438, 479, 501, 502, 517, 525, 578, 592, 609, 770, 835, 888, 930], "ζ = 1/2*": [26, 37, 38, 45, 63, 63, 68, 72, 72, 77, 77, 81, 84, 86, 94, 95, 129, 136, 146, 149, 150, 155, 161, 165, 166, 192, 200, 214, 227, 230, 239, 246, 249, 255, 261, 264, 268, 294, 306, 312, 331, 337, 381, 393, 406, 419, 425, 435, 496, 500, 517, 518, 548, 563, 575, 601, 812, 857, 863, 912], "ζ = 1": [-32, 24, 29, 30, 31, 32, 35, 60, 63, 70, 72, 74, 78, 79, 80, 81, 92, 101, 108, 133, 147, 154, 156, 156, 193, 198, 213, 216, 217, 218, 254, 261, 276, 280, 300, 306, 311, 317, 321, 324, 335, 338, 340, 341, 418, 422, 429, 438, 475, 481, 499, 505, 505, 506, 598, 608, 825, 834, 888, 894]}, "(0, 0, ζ)": {"ζ = 0": [-37, -30, 0, 0, 0, 26, 30, 32, 37, 67, 69, 70, 73, 79, 88, 90, 93, 97, 102, 103, 109, 124, 144, 154, 162, 194, 195, 208, 212, 218, 219, 228, 251, 254, 254, 281, 293, 305, 306, 307, 317, 336, 393, 407, 414, 416, 418, 438, 479, 501, 503, 517, 522, 578, 592, 609, 772, 835, 888, 930], "ζ = 1/4*": [-7, 17, 28, 32, 50, 54, 56, 60, 68, 70, 72, 73, 81, 84, 89, 94, 97, 99, 104, 118, 119, 132, 148, 154, 158, 185, 190, 207, 211, 216, 217, 231, 241, 252, 256, 271, 273, 286, 291, 292, 348, 361, 397, 400, 408, 414, 420, 435, 498, 507, 513, 515, 520, 574, 593, 606, 783, 828, 893, 924], "ζ = 1/2": [19, 19, 25, 25, 68, 68, 70, 70, 75, 75, 79, 79, 88, 88, 90, 90, 121, 121, 132, 132, 144, 144, 154, 154, 160, 160, 175, 175, 207, 207, 241, 241, 251, 251, 253, 253, 264, 264, 276, 276, 380, 380, 390, 390, 406, 406, 428, 428, 508, 508, 514, 514, 553, 553, 599, 599, 808, 808, 909, 909]}}, "density_of_states": {"bin_width_cm-1": 50, "percent_of_modes": [3, 21, 8, 13, 10, 8, 6, 4, 7, 1, 7, 5, 0, 0, 0, 0, 2, 3, 1], "percent_imaginary": 0.1}, "mean_frequency_cm-1": null, "zero_point_energy_meV_per_atom": null, "vibrational_entropy_J_per_K_mol_atoms": null, "isochoric_heat_capacity_J_per_K_mol_atoms": null}, "structure": {"cell": {"a": 7.813, "b": 7.874, "c": 7.878}, "sites": [["Ag", "4c", 0, 0.0039, 0.25], ["Ag", "4c", 0, 0.5056, 0.25], ["Ta", "8d", 0.25, 0.25, 0], ["O", "8e", 0.2136, 0, 0], ["O", "8f", 0, 0.2845, 0.0337], ["O", "8g", 0.216, 0.7445, 0.25]], "relaxed_in": "r²SCAN", "starting_structure": "a calculated one from the Open Quantum Materials Database"}, "ground_state": {"method": "r²SCAN", "program": "our DFT code", "energy_above_hull_meV_per_atom": 0, "magnetic_order": "none"}, "notes_on_the_results": {"notes": ["For the interpolation, each force constant, apart from the dipoles' part, which is summed by Ewald's method, is shared among its pair's periodic images, with weights that fall as the seventh power of their distance, and the shares are then adjusted to meet Born and Huang's conditions of rotational invariance and zero stress. That leaves the modes at the superlattice's own wavevectors as they were calculated.", "There are imaginary modes at 2 of the 6 wavevectors that were calculated. The lowest calculated mode is 37i cm⁻¹ at Γ. It has 94% of its kinetic energy on O. O moves furthest. So the crystal would distort at 0 K, unless zero-point motion prevents it. Heat can make such a structure stable, which harmonic phonons can't show.", "The optical frequencies at Γ are without the shift of the longitudinal modes, which takes none above the highest.", "The sums over the modes don't count as values, since they need every mode to be real. With every imaginary mode taken as a real one of the same size, the sums over the zone give a mean frequency of 287 cm⁻¹, a zero-point energy of 53.3 meV per atom, and at 298 K an entropy of 27.2 and a heat capacity of 20.6 J/(K·mol of atoms). The lowest gap in the spectrum runs from 438 to 475 cm⁻¹.", "The dispersion's lines are in the reciprocal axes of the conventional cell, and run from Γ up to the wave that doubles the primitive cell. A point with * is interpolated, which is least sure for the lowest branches, and can make a real mode imaginary, or an imaginary one real. At ζ = 0 the longitudinal modes have their shift for that direction."]}, "run_times": {"this_property": ["Our DFT code, r²SCAN single point (20 atoms, 128 k-points): 27 s on 4 vCPUs (AMD EPYC).", "Our DFT code, r²SCAN single point, 82 runs: from 17 s (20 atoms, 128 k-points) to 68 s (40 atoms, 64 k-points) on 16 vCPUs (AMD EPYC), summing to 56 min.", "Our DFT code, r²SCAN DFPT permittivity and Born charges with their ground state (20 atoms, 72 k-points, further k-points of its own for the field's response): 38 s on 16 vCPUs (AMD EPYC).", "phonopy, phonon spectrum and thermal properties from given force constants (20 atoms): 4 s on 4 vCPUs (AMD EPYC).", "phonopy, phonon spectrum and thermal properties from given force constants (20 atoms): 28 s on 1 vCPU (Intel Xeon).", "phonopy, phonon density of states from given force constants (20 atoms): 7 s on 1 vCPU (Intel Xeon).", "phonopy, phonon dispersion from given force constants (20 atoms): 1 s on 1 vCPU (Intel Xeon).", "Together these used 15 vCPU-hours."]}}